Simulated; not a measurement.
{"formula": "RbLiMg(BH4)4", "space_group": "Aea2", "property": "spin–orbit splittings at the band edges", "method": {"name": "r²SCAN with spin–orbit coupling", "program": "dft", "known_error": "In our tests on 11 semiconductors with no atom heavier than tellurium, r²SCAN's split-off energies were typically 5% under the measured ones (in Carrier and Wei, arXiv:cond-mat/0403409), while its gaps are usually too narrow, and its spin splittings have had only one test against measurement (Sakano et al., arXiv:1205.3005)."}, "notes": ["The bands, and so the gap, were made self-consistent with spin–orbit coupling, with no atom moved.", "Coordinates of k are in the reciprocal axes of the conventional cell.", "The remaining notes are on the crystal's structure and ground state.", "The gap in r²SCAN is typically 20 to 30% too narrow, by our tests."], "structure": {"cell": {"a": 8.124, "b": 9.374, "c": 12.34}, "sites": [["Rb", "4a", 0, 0, 0.0033], ["Li", "4a", 0, 0, 0.3602], ["Mg", "4a", 0, 0, 0.6449], ["B", "8b", 0.1064, 0.1669, 0.5088], ["B", "8b", 0.2444, 0.4976, 0.2565], ["H", "8b", 0.019, 0.1971, 0.5872], ["H", "8b", 0.0248, 0.1887, 0.4278], ["H", "8b", 0.1369, 0.5679, 0.7292], ["H", "8b", 0.1481, 0.0412, 0.5118], ["H", "8b", 0.2148, 0.4099, 0.1851], ["H", "8b", 0.1309, 0.0822, 0.7714], ["H", "8b", 0.2281, 0.2403, 0.5118], ["H", "8b", 0.2653, 0.4292, 0.3387]], "relaxed_in": "r²SCAN", "starting_structure": "a calculated one from the Materials Project"}, "values": {"r²SCAN_gap_without_the_coupling_eV": 6.96, "r²SCAN_gap_with_the_coupling_eV": 6.96, "valence_top_at": "Γ", "conduction_bottom_at": "zone-boundary point k = (0, 0, 1)", "valence_spin_splitting_meV": 0, "valence_spin_splitting_coefficient_α_eV_Å": "under 0.05", "conduction_spin_splitting_meV": 0, "conduction_spin_splitting_coefficient_α_eV_Å": "under 0.05"}, "ground_state": {"method": "r²SCAN", "program": "dft", "energy_above_hull_meV_per_atom": 0, "magnetic_order": "none"}, "notes_on_the_results": {"notes": ["Without the coupling, neither edge is a threefold level that lies clear of the other bands, so no split-off energy is given.", "Spins at the valence edge: the band's two branches lie within 1 meV of each other. Near Γ they have no splitting that is linear in k, or one with a coefficient under 0.05 eV Å.", "Spins at the conduction edge: the band's two branches lie within 1 meV of each other. Near the zone-boundary point k = (0, 0, 1) they have no splitting that is linear in k, or one with a coefficient under 0.05 eV Å."]}, "run_times": {"this_property": ["r²SCAN+SOC single point with band energies (46 atoms, 3×3×3 k-mesh, with a search for the band edges over many further k-points): 1.8 min on 16 vCPUs (Intel Xeon)."]}}